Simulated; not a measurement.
{"conductor": "TiSi2 (C49)", "space_group": "Cmcm (63)", "shape": "a free-standing wire along [001]", "atoms_in_the_bare_cut's_repeat": "TiSi3", "nominal_diameter_nm_at_r²SCAN's_lattice": 0.45, "series": ["The wires of TiSi2 (C49) along [001]"], "about": "The ballistic conductance counts the channels that are open along the current, with the atoms at rest. It's the most that this perfect periodic structure could pass, with ideal contacts, and isn't a resistivity: a real line conducts far less once it's longer than a mean free path, and roughness can scatter its surface's states most.", "method": "Plane-wave PAW DFT in VASP, in r²SCAN, PBEsol and RPBE, at 450 eV, with the datasets Si and Ti_pv, about 11 Å of vacuum and no dipole correction. The structure is r²SCAN's, and in PBEsol and RPBE it's scaled evenly to that method's own bulk volume, without being relaxed again. The self-consistent run, which gives the work function, has a Gaussian smearing of 0.06 eV, and k-points that span 60 Å or more. In its fixed potential we took the bands and their slopes at 90 k-points in r²SCAN, on a mesh that is 9 times as fine near the Fermi level. Our own script then continued each level linearly across its cell of that mesh, found the chemical potential at 300 K, and averaged the number of open channels over the electrons' energies. The bulk's values are calculated likewise, along the same direction. The nominal diameter and cross-section are those of a cylinder that holds the conductor's atoms at the bulk's mean volume for an atom. The excess energy is at 0 K, over as much of the bulk crystal as its atoms make, with the rest as diamond Si. That is a lower bound, as the conductor may form a richer compound before it can stand beside that element. 1 fΩ m² is 10⁻¹⁵ Ω m², and one quantum is 77.5 µS.", "structure_found_by": "Of the round cuts of about this diameter through the crystal, we took the one that breaks the fewest bonds for its girth and keeps near the formula, by a count of bonds and not by DFT. It keeps r²SCAN's bulk lattice along its axis, in the shortest repeat. PBEsol relaxed all its atoms, both as cut and from a shaken start with no symmetry. The shaken one ended no lower, to within 4 meV, so r²SCAN then relaxed the other. Longer repeats and other packings weren't searched, so it needn't be the lowest form, and a real wire might reconstruct or break up. r²SCAN's relaxation has 0.1 eV of smearing, and k-points that span 80 Å or more. With those it also tried a start with parallel moments. The cell is 0.121 eV lower with moments, so it was relaxed again with them, and the other methods start from those. Each method's final run also started from larger moments, whose state is taken, with no further relaxation, if it's over 3 meV lower. r²SCAN was also searched again with its final run's settings, from parallel and mixed moments, and the lowest settled state is taken if it's over 3 meV lower, in that method alone and with no further relaxation. Another magnetic order may be lower still.", "tests": "Our sums gave free electrons' exact conductance within 1% in one, two and three dimensions, but they can miscount at a node or a small gap, usually upwards, unless the mesh there is very fine. Several metals' bulk conductances are within about 1% of those that a second code, our DFT code, gave by another method, and CoSi's and CuAl2's within 3%. A finer mesh moved most tested bulks' by at most about 1%. In six wires, of Cu, Ru, Mo, NiAl, CoSi and NbAs, a cutoff of 600 eV, 5 Å more vacuum or denser k-points in the self-consistent run moved r²SCAN's conductance by at most 1.3%, its excess energy by 0.2% and its work function by 0.09 eV (2%). Two other settings matter more. ", "lab_check": "The conductance hasn't been checked against measurements. The work functions missed our check, on 24 clean faces of ten elements, in films of 1.5 nm or more, against Derry, Kern and Worth's recommended values (as arXiv:1902.07811 quotes them). On average r²SCAN's were 0.28 eV (5.9%) off, PBEsol's 0.20 eV (4.2%) and RPBE's 0.41 eV (8.7%), mostly too low, where our mark was 5%. Their changes between faces were 38 to 43% off, against a mark of 35%, though about 89% had the right sign.", "doubts": ["Some of these results are doubtful; see the notes after them."], "results": {"r²SCAN": {"ballistic_conductance_along": {"[001]": {"in_quanta_of_2e2_over_h": 1.96, "per_area_of_the_cross_section_per_fOhm_m2": 0.954, "the_bulk's_per_fOhm_m2": 0.375, "over_the_bulk's": 2.55, "quanta_with_the_chemical_potential_shifted_by_eV": {"-0.2": 1.51, "-0.1": 1.63, "+0.1": 1.63, "+0.2": 1.8}, "percent_in_the_up_spin": 100, "conductivity_over_the_bulk's_if_all_states_had_one_lifetime": 2.54}}, "density_of_states_at_the_chemical_potential_per_eV_and_atom_of_the_conductor": 0.494, "the_bulk's_density_of_states": 0.249, "work_function_eV": 4.23, "excess_energy_eV_per_atom": 1.712, "excess_energy_per_nominal_surface_J_m2": 2.18, "moments_in_the_atoms'_spheres_muB": {"least": -0.06, "most": 1.48, "sum": 1.4}}, "PBEsol": {"lengths_scaled_by": 0.994, "ballistic_conductance_along": {"[001]": {"in_quanta_of_2e2_over_h": 1.87, "per_area_of_the_cross_section_per_fOhm_m2": 0.921, "the_bulk's_per_fOhm_m2": 0.383, "over_the_bulk's": 2.4, "quanta_with_the_chemical_potential_shifted_by_eV": {"-0.2": 2.17, "-0.1": 2.44, "+0.1": 1.94, "+0.2": 2.53}, "percent_in_the_up_spin": 95, "conductivity_over_the_bulk's_if_all_states_had_one_lifetime": 1.86}}, "density_of_states_at_the_chemical_potential_per_eV_and_atom_of_the_conductor": 0.79, "the_bulk's_density_of_states": 0.263, "work_function_eV": 4.2, "excess_energy_eV_per_atom": 1.846, "excess_energy_per_nominal_surface_J_m2": 2.37, "moments_in_the_atoms'_spheres_muB": {"least": -0.03, "most": 1.35, "sum": 1.32}}, "RPBE": {"lengths_scaled_by": 1.0098, "ballistic_conductance_along": {"[001]": {"in_quanta_of_2e2_over_h": 1.94, "per_area_of_the_cross_section_per_fOhm_m2": 0.926, "the_bulk's_per_fOhm_m2": 0.366, "over_the_bulk's": 2.53, "quanta_with_the_chemical_potential_shifted_by_eV": {"-0.2": 1.98, "-0.1": 2.16, "+0.1": 1.44, "+0.2": 2.75}, "percent_in_the_up_spin": 100, "conductivity_over_the_bulk's_if_all_states_had_one_lifetime": 2.38}}, "density_of_states_at_the_chemical_potential_per_eV_and_atom_of_the_conductor": 0.547, "the_bulk's_density_of_states": 0.27, "work_function_eV": 4.07, "excess_energy_eV_per_atom": 1.517, "excess_energy_per_nominal_surface_J_m2": 1.89, "moments_in_the_atoms'_spheres_muB": {"least": -0.04, "most": 1.4, "sum": 1.36}}}, "agreement_on_the_conductance_per_area": {"[001]": {"range_across_methods_as_percent_of_their_mean": 4, "it_is": "above the bulk's in every method"}}, "inside_the_wire": {"about": "In r²SCAN. The shares of the conductance along [001] weigh each state by its projections on the atoms' spheres, which favour d orbitals.", "a_bond_joins_atoms_of_the_ideal_cut_within_A": 3.1, "percent_of_the_bulk's_bonds_lost": 53, "mean_change_in_a_bond's_length_percent": -1.9, "widest_distance_across_between_nuclei_A": 2.9, "percent_of_atoms_that_lost_a_bond": 100, "percent_of_the_conductance_on_those": 100}, "structure_in_r²SCAN": {"repeat_A": [[3.5662, 0.0, 0.0]], "currents'_directions": {"[001]": [1.0, 0.0, 0.0]}, "atoms_A": [["Si", 0.891, 3.67, 6.271], ["Si", 2.675, 2.455, 7.293], ["Ti", 2.674, 3.681, 4.611], ["Si", 2.675, 4.894, 7.286]], "their_moments_muB": [-0.06, -0.01, 1.49, -0.01]}, "notes_on_the_results": {"doubts": ["An atom moved by 0.7 Å from the ideal cut, so this has partly rebuilt itself, and may no longer have the named faces or the crystal's packing.", "It has moments in r²SCAN, unlike the bulk in these runs. r²SCAN tends to overestimate a metal's moments, so they may be too large or spurious."]}, "run_times": ["r²SCAN relaxation of a bulk crystal, in VASP, 4 runs (2 to 6 atoms): 14 to 441 s each on 16 vCPUs (AMD EPYC, Intel Xeon).", "r²SCAN bands of a bulk crystal, in VASP (6 atoms): 3,177 s on 32 vCPUs (Intel Xeon).", "PBEsol relaxation of a bulk crystal, in VASP, 4 runs (2 to 6 atoms): 5 to 194 s each on 16 vCPUs (AMD EPYC, Intel Xeon).", "PBEsol bands of a bulk crystal, in VASP (6 atoms): 1,319 s on 32 vCPUs (Intel Xeon).", "RPBE relaxation of a bulk crystal, in VASP, 4 runs (2 to 6 atoms): 10 to 260 s each on 16 vCPUs (AMD EPYC, Intel Xeon).", "RPBE bands of a bulk crystal, in VASP (6 atoms): 2,417 s on 32 vCPUs (AMD EPYC).", "PBEsol relaxation of a wire, in VASP, 2 runs (4 atoms): 39 to 42 s each on 16 vCPUs (AMD EPYC).", "r²SCAN relaxation of a wire, in VASP, 2 runs (4 atoms): 138 to 523 s each on 16 vCPUs (AMD EPYC).", "r²SCAN single point of a wire, in VASP, 3 runs (4 atoms): 80 to 285 s each on 16 vCPUs (AMD EPYC, Intel Xeon).", "r²SCAN relaxation of a wire, in VASP, which ended unfinished, 2 runs (4 atoms): 360 to 918 s each on 16 vCPUs (AMD EPYC).", "r²SCAN bands of a wire, in VASP (4 atoms): 665 s on 16 vCPUs (AMD EPYC).", "r²SCAN single point of a bulk crystal, in VASP, 2 runs (2 to 6 atoms): 27 to 249 s each on 16 vCPUs (AMD EPYC).", "PBEsol bands of a wire, in VASP (4 atoms): 179 s on 16 vCPUs (AMD EPYC).", "PBEsol single point of a wire, in VASP (4 atoms): 29 s on 16 vCPUs (AMD EPYC).", "PBEsol single point of a bulk crystal, in VASP, 2 runs (2 to 6 atoms): 9 to 103 s each on 16 vCPUs (AMD EPYC, Intel Xeon).", "RPBE bands of a wire, in VASP (4 atoms): 208 s on 16 vCPUs (AMD EPYC).", "RPBE single point of a wire, in VASP (4 atoms): 58 s on 16 vCPUs (AMD EPYC).", "RPBE single point of a bulk crystal, in VASP, 2 runs (2 to 6 atoms): 9 to 110 s each on 16 vCPUs (AMD EPYC, Intel Xeon)."]}